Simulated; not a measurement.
{"formula": "MnCoSb", "space_group": "P4/nmm", "property": "optical response and colour of a metal", "method": {"name": "r²SCAN", "program": "dft", "known_error": "In our tests on 21 metals, its reflectance near 633 nm missed the measured one by 4 percentage points in the median, but by 19 to 28 in copper, TiN and AuAl₂, and in an earlier test by 38 in VN."}, "notes": ["The spectrum is that of independent particles, without local fields or spin–orbit coupling. The free electrons' damping isn't calculated, but taken as 0.1 eV. The transitions between bands are smeared by 0.1 eV, and their lifetimes, which would smooth peaks and dips, are left out.", "A reflectance is a flat surface's at normal incidence, and the colour is that of its mirror reflection in daylight. They and ε are means over polarisations. The film is free-standing and has that mean ε, and the sunlight is AM1.5G. The sphere is far smaller than the wavelength, and a value for a range is a mean over photon energy. The dip is the lowest clear local minimum from 390 to 750 nm, and its place is only rough.", "These are the figures of the magnetic order that is given, and can change much with that order. The plasma energy and colour can be far off if the moments are false.", "The lowest plasmon is taken as the first energy at which ε₁ rises through zero with an ε₂ under 2, or under 5 if that zero is sharp. The strongest peak of energy loss can lie far higher. Over 8 eV ε₁ often grazes zero, so the plasmon can be many eV wide, and another zero could have counted. Its energy hasn't been tested against measurement.", "The remaining notes are on the crystal's structure and ground state.", "r²SCAN puts the magnetic metals Cr, Fe and Co too low in energy beside many of their compounds, so one that has been made can seem unstable, most of all where that element is among its competing phases.", "r²SCAN can give a metal moments that are too large, or that the real one lacks, and can choose the wrong order.", "r²SCAN's large moments on Mn made several metals' volumes over 5% too large in our tests."], "values": {"unscreened_plasma_energy_of_free_electrons_eV": 4.71, "least_unscreened_plasma_energy_over_polarisations_eV": 4.27, "polarisation_of_plasmon_and_onset": "across c", "lowest_plasmon_eV": 15.29, "interband_onset_eV": null, "reflectance_percent": {"450 nm": 43, "550 nm": 42, "633 nm": 47, "650 nm": 46}, "permittivity_at_633_nm": {"ε1": 2.7, "ε2": 15}, "dip_in_reflectance": {"wavelength_nm": 530, "reflectance_percent": 42}, "interband_ε2": {"0.5 eV": 46, "0.75 eV": 26, "1 eV": 22, "1.25 eV": 17, "1.5 eV": 13, "2 eV": 14, "3 eV": 14, "5 eV": 9.3}, "colour_CIELAB": {"L*": 72, "a*": 3, "b*": 0, "C*": 3}, "sunlight_absorbed_by_an_opaque_piece_percent": 47, "daylight_through_a_10_nm_film_percent": 33, "width_of_hyperbolic_range_eV": 0.0, "absorption_of_a_small_sphere_in_water_um2_per_um3": {"400 to 700 nm": 15, "700 to 1350 nm": 8.3}, "mean_interband_ε2_from_800_to_2500_nm": 23}, "structure": {"origin_choice": 2, "cell": {"a": 4.102, "c": 5.971}, "sites": [["Mn", "2c", 0.25, 0.25, 0.2533], ["Co", "2a", 0.75, 0.25, 0], ["Sb", "2c", 0.25, 0.25, 0.7317]], "relaxed_in": "r²SCAN", "starting_structure": "a calculated one from the Open Quantum Materials Database"}, "ground_state": {"method": "r²SCAN", "program": "dft", "energy_above_hull_meV_per_atom": 17, "magnetic_order": "ferromagnetic"}, "notes_on_the_results": {"notes": ["The free electrons' plasma energy is 4.71 eV (4.9 across c and 4.3 along c). The plasmon is given for light polarised across c, where the crystal conducts best. That polarisation's ε₁ first rises through zero at 1.73 eV, but with an ε₂ of 13 that is too damped to count as a plasmon. The lowest zero that is sharp, or has little loss, is the plasmon at 15.29 eV.", "Up to 8 eV, the mean ε₂ of the transitions between bands has a local peak of 15 at 2.9 eV. For light polarised across c, the ε₂ of the transitions between bands is already over 1 at 0.3 eV, the lowest energy that is looked at, so no onset is given. A clear window, in which it stays under 1 just above the plasmon, is looked for only where the plasmon lies under 5 eV.", "At 633 nm, depending on the polarisation, it reflects 50% across c and 40% along c, a contrast of 10 points.", "The absorption of a small sphere of it in water has no strong, clear peak between 0.5 and 5 eV, but rises to 51 μm² per μm³ by 5 eV. The sphere's plasmon needs ε₁ near −3.5 and a small ε₂.", "From 1.37 eV to 1.73 eV, ε₁ is negative for one polarisation and positive for another, and that is the widest of several such stretches. But to count as hyperbolic it has to be larger in size than ε₂ in both, and no such range is 0.05 eV wide. Within that stretch it comes nearest at 1.48 eV, where ε is −6.1 + 17i across c and 3.2 + 8.5i along c.", "The remaining notes are on the crystal's structure and ground state.", "The crystal lies 17 meV per atom above another structure of this formula, one from the Materials Project in space group Fm-3m."]}, "run_times": {"this_property": ["r²SCAN single point with independent-particle optics (6 atoms, 864 k-points, 105 bands, k·p interpolation between the k-points, spin-polarised): 3.9 min on 4 vCPUs (Intel Xeon)."]}}